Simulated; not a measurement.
{"material": "amorphous Si₇₀B₁₈K₁₂ oxide", "family": "silicate glasses and oxynitrides", "design": {"base": "Si", "second": "B", "second_percent": 18, "third": "K", "third_percent": 12, "fourth": null, "fourth_percent": 0, "nitrogen": 0}, "nominal_atomic_percent": {"B": 6.59, "K": 4.4, "O": 63.37, "Si": 25.64}, "method": "One cell of this glass, which learned potentials quenched from the melt and DFT then relaxed. One cell's values scatter about the glass's. Springs kept the hot anions from pairing. So fast a quench leaves more disorder than a real glass has, and the composition may really crystallise or unmix. VASP then calculated the cells in r²SCAN+rVV10 at one k-point, without spin. A cell counts as relaxed if no force is over 0.15 eV/Å. A learned potential proposes how the ions follow a strain or a field, and directions in which it slides are pinned. That can leave one cell's modulus a fifth too high. The moduli are Voigt's averages, an upper bound. Neighbours are counted within 1.32 times the cation's usual distance to its three nearest anions, and their means are over the cations. The mean bond length averages each kind of bond's median. The formation energy is from the elements' crystals and molecules, whose runs had their own cutoff and k-meshes, with no correction. The electrons' responses are plain r²SCAN's. The spectrum is of independent electrons on a finer mesh, with the empty bands raised by HSE06's shift. Tauc's line is fitted where α is 30,000 to 200,000 per cm, and no gap is given where it ends well below the cells' lowest transitions. The index is at 633 nm, from ε∞ in a finite field, with that spectrum's dispersion.", "check_against_measurements": {"summary": "Against measurements on dense films and bulk glasses of oxides and oxynitrides, this method's mean error, and its root-mean-square error in a change, were: density 1% low and 5% (45 cases); Young's modulus 18% low and 21% (29 cases); index 1% high and 3% (34 cases); dielectric constant κ 3% low and 37% (76 cases); Tauc gap 13% low and 23% (31 cases, and 1 with no value). Over amorphous materials of all sorts, they were 1% high and 2% for 50 bond lengths, and 1% high and 13% for 53 coordination numbers. No formation energy or thermal conductivity was compared.", "properties": {"density": {"bar": "met", "least_change_taken_as_resolved": "12%"}, "Young's modulus": {"bar": "missed, with an error in a change of 21% (23% among films), against a bar of 11% and 64% for predicting no change", "least_change_taken_as_resolved": "26%"}, "refractive index": {"bar": "missed, with an error in a change of 4.1% among films, against a bar of 3.5% and 19% for predicting no change", "least_change_taken_as_resolved": "7%"}, "dielectric constant κ": {"bar": "missed, with an error in a change of 37% (45% among films), against a bar of 15% and 90% for predicting no change", "least_change_taken_as_resolved": "57%"}, "Tauc gap": {"bar": "missed, with an error in a change of 23%, against a bar of 9% and 39% for predicting no change", "least_change_taken_as_resolved": "26%"}, "mean bond length": {"bar": "missed, with an error in a change of 2.7% among films, against a bar of 2% and 22% for predicting no change", "least_change_taken_as_resolved": "4%"}, "mean coordination number": {"bar": "missed, with an error in a change of 13% (15% among films), against a bar of 10% and 69% for predicting no change", "least_change_taken_as_resolved": "17%"}}}, "atoms_in_the_cell": {"B": 6, "K": 4, "O": 63, "Si": 26}, "density_g_per_cm3": 2.314, "youngs_modulus_gpa": 49.938, "mean_coordination": 4.111, "mean_bond_length_angstrom": 1.791, "formation_energy_ev_per_atom": -2.877, "static_dielectric_constant": 4.843, "refractive_index": 1.493, "tauc_gap_ev": 7.227, "bulk_modulus_gpa": 35.997, "shear_modulus_gpa": 19.679, "electronic_dielectric_constant": 2.203, "hse06_gap_between_levels_at_gamma_ev": 4.971, "failures": [], "structure_from_the_learned_potential": {"cubic_cell_side_angstrom": 11.239, "positions_angstrom": {"B": [[4.953, 8.521, 6.847], [1.256, 6.712, 0.636], [10.509, 2.018, 6.856], [4.425, 0.87, 1.083], [2.193, 0.202, 5.359], [0.419, 0.152, 2.749]], "K": [[5.496, 1.48, 8.332], [1.863, 9.981, 0.636], [5.841, 4.581, 5.319], [2.251, 9.5, 8.478]], "O": [[1.576, 7.221, 10.625], [7.163, 7.287, 1.834], [0.662, 3.363, 4.293], [9.188, 7.788, 8.992], [1.682, 5.7, 3.642], [5.001, 2.25, 4.125], [8.838, 6.488, 11.2], [3.01, 2.88, 2.526], [3.449, 1.458, 0.355], [6.83, 10.107, 1.612], [1.762, 7.384, 1.702], [9.652, 2.923, 3.152], [3.122, 3.882, 4.917], [0.561, 2.41, 7.131], [5.924, 7.811, 6.227], [7.064, 3.265, 2.978], [5.023, 8.833, 8.19], [2.236, 10.269, 4.649], [1.765, 0.159, 6.653], [1.349, 4.753, 9.643], [8.167, 7.352, 5.118], [0.048, 9.996, 2.517], [10.296, 3.849, 10.517], [7.964, 2.895, 9.561], [8.837, 10.044, 3.235], [1.241, 5.269, 6.137], [9.184, 9.163, 6.758], [8.76, 5.217, 2.239], [3.669, 4.057, 0.262], [3.074, 1.877, 8.241], [4.012, 6.051, 2.407], [4.33, 10.759, 1.267], [10.448, 8.451, 4.5], [6.741, 7.473, 9.791], [5.865, 6.794, 3.763], [8.475, 2.879, 0.863], [9.93, 2.294, 5.666], [3.734, 5.993, 9.777], [6.616, 3.628, 7.418], [10.504, 6.908, 6.59], [10.024, 10.239, 9.066], [0.546, 5.553, 0.756], [11.039, 0.772, 3.87], [8.026, 5.404, 8.909], [5.555, 9.675, 10.559], [1.279, 0.72, 1.976], [0.813, 0.608, 9.021], [3.075, 7.964, 3.867], [1.487, 8.026, 5.943], [1.286, 3.052, 0.446], [9.813, 1.26, 10.422], [6.528, 9.344, 4.189], [6.993, 0.639, 3.545], [5.603, 5.846, 0.619], [2.654, 1.321, 4.76], [3.839, 8.991, 6.226], [5.758, 4.267, 9.829], [7.443, 9.761, 8.672], [4.871, 8.259, 1.523], [1.67, 6.848, 8.119], [5.462, 1.609, 1.602], [9.798, 1.288, 7.777], [9.737, 7.785, 2.067]], "Si": [[2.142, 6.145, 9.504], [2.64, 8.802, 5.137], [8.512, 3.619, 2.294], [10.673, 2.305, 4.217], [3.403, 2.533, 4.043], [5.449, 9.626, 0.949], [1.678, 1.399, 7.806], [10.095, 9.059, 3.036], [6.212, 8.903, 9.307], [9.561, 7.948, 5.741], [8.204, 6.742, 9.75], [2.669, 6.734, 2.902], [7.063, 4.077, 8.832], [4.715, 5.049, 10.77], [7.286, 10.339, 3.149], [8.967, 9.253, 8.356], [0.533, 4.27, 10.962], [0.879, 6.727, 6.688], [10.427, 0.573, 9.096], [6.157, 1.92, 3.036], [8.617, 6.698, 1.555], [1.637, 4.538, 4.756], [5.518, 6.797, 2.016], [9.131, 2.724, 10.643], [6.636, 7.816, 4.735], [2.815, 2.85, 0.921]]}}, "structure_relaxed_by_dft": {"cubic_cell_side_angstrom": 11.203, "positions_angstrom": {"B": [[4.94, 8.516, 6.795], [1.205, 6.722, 0.678], [10.521, 2.025, 6.908], [4.387, 0.874, 1.059], [2.108, 0.201, 5.337], [0.424, 0.191, 2.732]], "K": [[5.592, 1.247, 7.692], [1.813, 10.001, 0.585], [5.795, 4.599, 5.322], [2.38, 9.538, 8.512]], "O": [[1.548, 7.234, 10.636], [7.146, 7.298, 1.791], [0.661, 3.379, 4.318], [9.163, 7.711, 8.907], [1.683, 5.707, 3.675], [4.966, 2.193, 4.147], [8.812, 6.439, 11.131], [2.995, 2.883, 2.534], [3.408, 1.468, 0.34], [6.8, 10.101, 1.601], [1.711, 7.392, 1.749], [9.577, 2.962, 3.239], [3.134, 3.874, 4.922], [0.611, 2.42, 7.202], [5.876, 7.757, 6.175], [6.997, 3.284, 2.981], [5.017, 8.805, 8.141], [2.186, 10.252, 4.596], [1.632, 0.121, 6.615], [1.314, 4.778, 9.637], [8.158, 7.355, 5.083], [0.041, 10.006, 2.474], [10.226, 3.831, 10.482], [7.896, 2.833, 9.579], [8.81, 9.999, 3.236], [1.3, 5.265, 6.177], [9.217, 9.159, 6.715], [8.72, 5.217, 2.229], [3.618, 4.062, 0.264], [3.164, 1.64, 8.173], [3.988, 6.035, 2.385], [4.296, 10.722, 1.222], [10.459, 8.417, 4.449], [6.721, 7.411, 9.716], [5.879, 6.747, 3.721], [8.462, 2.838, 0.917], [9.937, 2.298, 5.718], [3.71, 6.017, 9.775], [6.594, 3.536, 7.371], [10.489, 6.879, 6.542], [10.009, 10.17, 9.07], [0.487, 5.564, 0.78], [11.004, 0.798, 3.867], [7.988, 5.317, 8.85], [5.564, 9.629, 10.508], [1.292, 0.763, 1.976], [0.838, 0.58, 9.053], [3.115, 7.95, 3.868], [1.522, 8.012, 5.936], [1.24, 3.069, 0.474], [9.785, 1.224, 10.448], [6.49, 9.324, 4.172], [6.983, 0.653, 3.546], [5.604, 5.794, 0.624], [2.601, 1.34, 4.799], [3.86, 9.063, 6.172], [5.702, 4.26, 9.767], [7.437, 9.704, 8.605], [4.846, 8.231, 1.504], [1.651, 6.892, 8.136], [5.417, 1.604, 1.61], [9.805, 1.277, 7.814], [9.72, 7.776, 2.012]], "Si": [[2.117, 6.169, 9.511], [2.644, 8.809, 5.11], [8.462, 3.626, 2.321], [10.634, 2.323, 4.25], [3.372, 2.516, 4.047], [5.428, 9.596, 0.93], [1.698, 1.33, 7.802], [10.08, 9.037, 2.996], [6.209, 8.854, 9.257], [9.564, 7.933, 5.694], [8.178, 6.664, 9.674], [2.662, 6.732, 2.909], [7.006, 3.99, 8.802], [4.685, 5.031, 10.735], [7.265, 10.315, 3.135], [8.97, 9.199, 8.314], [0.486, 4.283, 10.946], [0.898, 6.729, 6.691], [10.415, 0.539, 9.127], [6.117, 1.919, 3.034], [8.592, 6.687, 1.516], [1.651, 4.542, 4.781], [5.504, 6.771, 1.993], [9.08, 2.686, 10.643], [6.62, 7.789, 4.698], [2.773, 2.849, 0.928]]}}, "run_times": ["melt and quench on the learned potential PET-MAD-S 1.6 (with VASP's single points, to correct its pressure), 6 runs (97 to 103 atoms): 3,083 to 6,621 s each on 4 vCPUs (AMD EPYC, Intel Xeon).", "r²SCAN+rVV10 relaxation in VASP, 6 runs (97 to 103 atoms): 644 to 1,816 s each on 16 vCPUs (AMD EPYC, Intel Xeon).", "r²SCAN response to a field in VASP, 4 runs (99 to 103 atoms): 1,399 to 2,170 s each on 16 vCPUs (AMD EPYC).", "r²SCAN response to a field in VASP (again, by damped steps, as the Born charges had missed their sum rule), 3 runs (99 to 103 atoms): 1,610 to 2,695 s each on 16 vCPUs (AMD EPYC, Intel Xeon).", "r²SCAN+rVV10 force constants in VASP, 4 runs (99 to 103 atoms): 565 to 965 s each on 16 vCPUs (AMD EPYC, Intel Xeon).", "r²SCAN+rVV10 elastic constants in VASP, 6 runs (97 to 103 atoms): 777 to 1,442 s each on 16 vCPUs (AMD EPYC, Intel Xeon).", "HSE06 levels in VASP, 4 runs (99 to 103 atoms): 167 to 363 s each on 16 vCPUs (AMD EPYC, Intel Xeon).", "r²SCAN optical spectrum in VASP, 4 runs (99 to 103 atoms): 369 to 1,065 s each on 16 vCPUs (AMD EPYC, Intel Xeon)."]}